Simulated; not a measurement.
{"formula": "CdIn4P4Se", "space_group": "R3m", "property": "point defect", "of": {"defect": "C on P's site", "site": ["P", "3a", 0, 0, 0.2455]}, "method": {"name": "HSE06 supercell at one k-point, with the atoms held where r²SCAN+rVV10 left them after a search in PBEsol, and corrected for its size", "program": "VASP 6.6.1, with our DFT code for the band gap and the permittivities, and pydefect 0.10.1 for the correction"}, "notes": ["Only the nearest neighbours are listed, so longer bonds may be left out.", "A shallow level's depth isn't the hybrid's own, since the model takes its mass and permittivity from the study in r²SCAN."], "caution": "Some of these results are doubtful; see the notes after them.", "values": {"host_band_gap_eV": 1.25, "stable_charges": [0, -1], "transition_levels": [{"charges": "0/-1", "above_valence_band_eV": 0.06, "below_conduction_band_eV": 1.19, "kind": "shallow acceptor"}]}, "structure": {"cell": {"a": 4.178, "c": 51.618}, "sites": [["Cd", "3a", 0, 0, 0], ["In", "3a", 0, 0, 0.1957], ["In", "3a", 0, 0, 0.3977], ["In", "3a", 0, 0, 0.5945], ["In", "3a", 0, 0, 0.7967], ["P", "3a", 0, 0, 0.0484], ["P", "3a", 0, 0, 0.2455], ["P", "3a", 0, 0, 0.4475], ["P", "3a", 0, 0, 0.8464], ["Se", "3a", 0, 0, 0.645]], "relaxed_in": "r²SCAN+rVV10", "starting_structure": "a calculated one, made by putting other elements into a structure from the Materials Project or the Crystallography Open Database and relaxing it with the learned potential PET-OMat"}, "ground_state": {"method": "r²SCAN+rVV10", "program": "our DFT code", "energy_above_hull_meV_per_atom": 11, "magnetic_order": "none"}, "notes_on_the_results": {"notes": ["Charges from +1 to −1 were calculated, in a supercell of 70 atoms whose images lie 11.1 Å apart. There, at one mean-value k-point, away from Γ, VASP relaxed ten defect structures with PBEsol, and then, with r²SCAN+rVV10, the best at each charge that the defect held. A relaxation stops, often at its first step in the second functional, once it is predicted to gain under 4 meV more in the first or 8 meV in the second, and that gain is counted. One that runs out of steps may have up to 50 meV left. The size correction (after Kumagai and Oba) uses a static permittivity of 12.1 to 12.2 by axis. Of three sites it is on the one that is lowest at a charge of −1, by 0.22 and 0.65 eV in PBEsol. Its other charges were started only there, and on another site its levels may differ. Of the four sites that P has, only three were calculated.", "VASP then ran HSE06 on two of the defect's structures and on the perfect cell, with the atoms held. Those are the states that were stable in r²SCAN or might become so, and the hybrid hasn't tested any other charge. The valence-band top is the perfect cell's highest level, moved by r²SCAN's step from its k-point to the true top, and the gap of 1.2 eV is HSE06's by our DFT code.", "As the Fermi level rises through the gap, the defect's charge goes from 0 to −1. (0/−1) is shallow: no deeper state of its hole was found, and a hydrogen-like model with a calculated band mass of 0.61 free-electron masses binds it by roughly 0.056 eV. No positive state was found to be stable in the gap.", "Counting from the valence-band top, the study from r²SCAN+rVV10's energies, in the same gap, has (0/−1) shallow, about 0.056 eV from the valence-band top by a hydrogen-like model.", "At a charge of −1, it has 4 In at 2.21 to 2.24 Å, where P had 4 In at 2.55 Å.", "In HSE06 some of the charge is in a band at a charge of 0, so that state is left out.", "These further numbers aren't settled. A state at a charge of 0 isn't counted, since some of the charge is in a band. If it is counted, then by HSE06's own states, at 0 and −1, (0/−1) lies 0.03 eV above the valence-band top. The energy of so spread a hole depends on the cell. At its one k-point, the perfect crystal's highest filled level lies 0.15 eV below the valence-band top, and the hole gains up to 0.07 eV by exchange with itself.", "The remaining notes are on the crystal's structure and ground state.", "At its size, the gap in r²SCAN+rVV10 is typically 20 to 40% too narrow, by our tests, and can be under half the real one."], "on_the_method": {"known_error": "Only two deep acceptors' levels were checked, which were 0.06 and 0.13 eV deeper than measured."}}, "run_times": {"this_property": ["Our DFT code, r²SCAN single point, 2 runs (10 atoms): 10 s (49 k-points) and 15 s (196 k-points) on 4 vCPUs.", "Our DFT code, r²SCAN single point with band energies, 2 runs (10 atoms, 121 k-points): 14 s (bands at 3 k-points) and 24 s (bands at 72 k-points) on 4 vCPUs (AMD EPYC).", "Our DFT code, HSE06 single point with band energies (10 atoms, 100 k-points, bands at 1 k-point): 2.1 min on 16 vCPUs (AMD EPYC).", "Our DFT code, r²SCAN single point with band energies (10 atoms, 100 k-points, bands at 4 k-points): 13 s on 4 vCPUs (AMD EPYC).", "Our DFT code, r²SCAN DFPT Γ-point phonons, permittivity and Born charges with their ground state (10 atoms, 121 k-points, 484-point k-mesh for the density and further k-points of its own for the field's response): 2.1 min on 16 vCPUs (AMD EPYC).", "pydefect, finite-size charge corrections, 10 runs: 2 to 4 s each on 4 vCPUs (AMD EPYC), summing to 27 s.", "Its runs, timed or not, include those on the perfect crystal, and the semilocal search for the defect's structures."]}}